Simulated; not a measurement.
{"formula": "Mg3In2F8", "space_group": "C2/m", "property": "refractive index and optical absorption", "method": {"name": "r²SCAN+rVV10 by independent particles, moved to HSE06's gap, without excitons, local fields, phonons or spin–orbit coupling", "program": "dft", "known_error": "In our tests on 54 crystals with direct gaps over 1.2 eV, it missed the refractive index measured below the gap by 3% on average, while Abbe numbers were about a quarter too high, and absorption near the edge was often only half the measured."}, "notes": ["Local fields would lower the index and the absorption most for light polarised perpendicular to its layers. In our tests on four layered semiconductors, that index less the one within the layers was 0.2 to 0.6 too high, so a large birefringence may be half the real one, and a small one many times too small or of the wrong sign.", "The onsets share the error of HSE06's gap. In our tests on 31 oxides and halides of Zn, Cd, Ga, In, Ge, Sn or Sb, HSE06's gap was nearly always narrower than the measured one, by 0.55 eV on average.", "Coordinates of k are in the reciprocal axes of the conventional cell.", "The remaining notes are on the crystal's structure and ground state.", "The gap of a halide in r²SCAN+rVV10 is typically 25 to 35% too narrow, by our tests."], "structure": {"cell": {"a": 14.447, "b": 5.971, "c": 5.167, "beta": 109.3}, "sites": [["Mg", "2a", 0, 0, 0], ["Mg", "4h", 0, 0.2558, 0.5], ["In", "4i", 0.3115, 0, 0.8328], ["F", "4i", 0.071, 0, 0.3971], ["F", "4i", 0.4184, 0, 0.5617], ["F", "8j", 0.076, 0.2389, 0.8963]], "relaxed_in": "r²SCAN+rVV10", "starting_structure": "a calculated one from the Alexandria database"}, "values": {"refractive_index_at_long_wavelengths": 1.67, "electronic_permittivity": 2.79, "refractive_index_at_589_nm": 1.74, "refractive_index_at_589_nm_by_polarisation": {"nearly perpendicular to the bc plane": 1.61, "at 3° from c": 1.78, "along b": 1.81}, "birefringence_at_long_wavelengths": 0.14, "birefringence_at_589_nm": 0.195, "abbe_number": 13, "onset_of_direct_absorption_at_1_per_μm_eV": 4.13, "onset_above_band_gap_eV": 0.72, "onset_of_direct_absorption_at_10_per_μm_eV": 4.15, "direct_absorption_at_589_nm_per_μm": 0, "efficiency_of_an_ideal_solar_cell_0.5_μm_thick_by_direct_absorption_percent": 0.0}, "ground_state": {"method": "r²SCAN+rVV10", "program": "dft", "energy_above_hull_meV_per_atom": 83, "magnetic_order": "none"}, "notes_on_the_results": {"notes": ["Every transition is moved up by 0.61 eV, which makes the least direct gap 4.13 eV, as in HSE06. The band gap in HSE06 is 3.41 eV, and without phonons nothing is absorbed between the two.", "The transition across r²SCAN+rVV10's least direct gap, at a point near k = (0.57, 0.44, −0.53), is allowed: its Kane energy 2|p|²/m is 2.61 eV, as a mean over polarisations.", "Some polarisation reaches 1 per μm at 4.13 eV, and at 4.51 eV all of them do, a spread of 0.37 eV. The first polarisation lies at 4° from c and the last perpendicular to the bc plane, 88° apart.", "Up to 11 eV, the mean ε₂, smoothed, has peaks of 6.5 at 4.4 eV and 1.9 at 7.2 eV."]}, "run_times": {"this_property": ["HSE06 single point with band energies (13 atoms, 48 k-points, bands at 3 k-points): 22 s on 16 vCPUs (AMD EPYC).", "r²SCAN+rVV10 single point with independent-particle optics, 2 runs (13 atoms, 72 k-points): 26 s (1 k-point for the optics, 25 empty bands) and 7.0 min (44 empty bands) on 4 vCPUs (AMD EPYC).", "Together these used 36 vCPU-minutes."]}}